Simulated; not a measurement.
{"material": "amorphous SiO₂/largely crystalline HfO₂ with an oxide layer of 75% Te and 25% Dy", "family": "dipole layers between amorphous silica and largely crystalline hafnia", "design": {"dopant": "Te", "codopant": "Dy", "share": 25}, "added_cations_1e14_per_cm2": {"Dy": 1.81, "Te": 5.44}, "method": "Learned potentials made this structure. NEP89 quenched the two films, and PET-MAD relaxed them, and then, with every mass set to 25 u, melted the middle of the stack at 5000 K, held it at 3200 K for 4.5 ps, cooled it to 1400 K in 9 ps and then to 100 K, and relaxed it. r²SCAN in our DFT code at 500 eV (PAW, Γ point, dipole correction) then relaxed it for up to 12 steps, towards 0.12 eV/Å. Atoms tagged 0 stayed where the potentials put them, and those tagged 2 moved as one body. The undoped stacks' and crystalline oxides' values were calculated beforehand in our DFT code, with the same PAW files. A threshold shift is the vacuum step of a blank, which is the same stack with a layer of HfO₂, less this stack's. The learned potential is poor for open 4f shells, so it melted Y in place of Dy, and only the DFT relaxation tells the two apart. There Dy is trivalent, with its 4f electrons held in the core, so their levels are left out of the gap.", "check_against_measurements": "This method missed its check: for six elements, differences between mean shifts were 0.32 V off, where 0.25 was allowed and predicting no change gives 0.44. That supports a large change's direction, and not its size. The other quantities are unchecked. Measured with Dy alone, in other stacks: about −0.25 V from a 1 nm cap, of which an unknown share reached the interface (Van Elshocht et al., Journal of Vacuum Science and Technology B 27, 209, 2009). No measured shift was compared for Te.", "limits": "There is no silicon channel, gate metal or fixed charge, and the layer was put at the interface by hand. The potentials have no explicit long-range electrostatics. PET-MAD's energies favour large dipoles more than r²SCAN's do, so it probably exaggerates differences between layers. The slab's free faces can set its gap. The melt's height is fixed by an assumed volume for each oxide, which the added thickness mostly repeats.", "note": "This is one small glass. Its step scatters from glass to glass by 0.6 to 1.2 V, depending on the layer, so only the mean of many is a prediction. A state's shares are as our DFT code divides it among the atoms, and another division would give other shares.", "caution": "Some of these results are doubtful; see the notes after them.", "zero_of_the_shifts": "The blank only adds HfO₂ to HfO₂, which should shift nothing, yet its vacuum step lies 0.26 ± 0.05 V from that of the stack with no layer, for an unknown cause. So the zero of these shifts is unsure by about that much, and those from the blank were mostly more negative than the measured ones.", "threshold_shift_of_all_cells_V": {"mean": -0.775, "standard_error": 0.076, "cells": 127, "mean_from_the_stack_with_no_layer": -0.503}, "r2SCAN": {"vacuum_step_hafnia_less_silica_eV": -0.613, "slab_gap_eV": 3.407, "highest_filled_state_shares": {"Si": 0.0, "O": 0.82, "Hf": 0.03, "Te": 0.15, "Dy": 0.01}, "lowest_empty_state_shares": {"Si": 0.02, "O": 0.46, "Hf": 0.06, "Te": 0.47, "Dy": 0.0}, "threshold_shift_V": -0.927, "largest_force_left_eV_per_angstrom": 0.43, "dopants": {"Dy": {"effective_coordination_number": 6.23, "oxygen_bond_angstrom": 2.326, "share_of_its_oxygens_on_Si": 0.15, "share_of_its_oxygens_on_Hf": 0.54}, "Te": {"effective_coordination_number": 3.25, "oxygen_bond_angstrom": 1.918, "share_of_its_oxygens_on_Si": 0.25, "share_of_its_oxygens_on_Hf": 0.5}}, "Si_O_Si_bridges": 42, "oxygens_on_one_Si": 12, "O_O_bonds": 0}, "structure_from_the_learned_potentials": {"cell_angstrom": [10.5, 10.5, 30.0], "elements": "Si O Si O O O O Si Si Si O Si Si O O O O O Si O O O Si Si O O Si O O Si Si O Si O O O O O Si O O Si O O O O O Si Si O O O O Si Si O O O O O O Si Si O O O O Si O Si O O O Hf Hf O Hf Hf O Hf Hf O O O O O O O O O Hf Hf Hf O O O O O O O Hf Hf Hf Hf O O O O Hf O O O Hf O O Hf O O O O O Hf O O O O O Hf O O O O Hf O Hf Hf Hf Hf O O O O O Hf O O O Te Te O O O O O O O O Dy O Te O Te Dy Te Te O O", "tags": "11111001000011011001110101010110000100111000010100101100000111001011101122211121121121111122211112121112121211111212221211212212111211111211122111111111111111111111111", "positions_angstrom": [[6.506, 6.792, 9.733], [1.453, 5.154, 18.57], [0.093, 3.801, 10.006], [2.876, 7.803, 15.724], [7.198, 0.238, 9.811], [4.228, 0.771, 6.012], [3.615, 0.023, 8.366], [0.381, 6.62, 10.209], [8.544, 1.323, 6.128], [1.654, 8.799, 6.632], [7.317, 7.693, 6.109], [6.32, 3.353, 6.164], [9.445, 7.348, 12.91], [6.932, 2.982, 10.149], [10.498, 6.438, 8.553], [7.925, 6.891, 13.28], [9.869, 0.145, 9.774], [3.289, 8.769, 6.463], [4.272, 9.977, 6.981], [6.898, 8.2, 10.406], [0.302, 0.219, 12.223], [0.721, 3.239, 13.43], [1.027, 1.058, 5.843], [5.678, 3.006, 9.153], [3.034, 5.487, 8.029], [7.012, 5.598, 10.784], [7.544, 6.204, 6.752], [1.877, 7.218, 10.578], [8.376, 9.32, 7.992], [4.92, 0.015, 13.353], [7.872, 4.171, 10.661], [3.107, 3.1, 7.138], [0.102, 6.146, 6.973], [7.594, 2.522, 5.579], [7.888, 10.376, 5.712], [8.368, 3.857, 12.151], [9.104, 5.886, 6.444], [1.35, 9.315, 8.174], [0.378, 0.888, 10.781], [8.319, 9.84, 11.898], [4.885, 6.9, 9.528], [2.081, 4.222, 7.673], [1.308, 1.248, 7.449], [0.946, 4.78, 6.666], [2.177, 1.953, 5.065], [7.648, 9.987, 16.747], [8.712, 1.345, 7.772], [6.975, 9.69, 11.053], [7.343, 9.203, 6.712], [6.665, 4.953, 6.171], [8.937, 1.037, 13.824], [1.139, 9.95, 5.585], [5.769, 10.056, 12.037], [4.023, 5.538, 9.327], [8.544, 0.18, 8.896], [5.803, 9.532, 7.104], [6.145, 2.661, 7.642], [0.892, 7.412, 6.324], [7.179, 6.339, 8.33], [9.82, 7.314, 11.278], [1.235, 3.582, 8.9], [9.426, 10.246, 12.985], [2.012, 0.276, 8.56], [4.918, 3.121, 5.327], [3.588, 3.049, 17.279], [10.025, 1.533, 5.483], [1.83, 0.743, 10.086], [2.609, 8.812, 14.416], [4.525, 2.201, 10.015], [3.613, 2.255, 5.838], [5.188, 4.506, 8.942], [4.03, 9.253, 13.801], [2.073, 9.622, 23.086], [9.079, 7.95, 24.216], [0.34, 5.514, 22.608], [7.355, 6.37, 20.722], [9.097, 2.6, 21.971], [7.221, 0.392, 19.941], [9.089, 4.524, 23.114], [5.816, 0.129, 16.717], [1.896, 9.539, 17.186], [7.33, 6.706, 24.344], [0.18, 10.401, 17.734], [7.363, 3.592, 21.58], [5.578, 1.558, 23.791], [7.078, 8.982, 20.834], [0.221, 8.85, 20.769], [3.802, 6.292, 20.586], [5.776, 6.038, 15.49], [4.039, 8.984, 20.504], [3.82, 0.223, 23.623], [7.322, 0.222, 23.635], [5.577, 7.959, 24.21], [0.158, 6.185, 20.621], [3.878, 3.694, 21.48], [5.671, 0.435, 14.712], [2.11, 7.794, 18.444], [3.832, 9.145, 24.926], [8.136, 7.422, 16.229], [9.08, 1.554, 23.807], [0.049, 0.17, 19.802], [9.206, 2.998, 13.794], [2.19, 8.1, 20.424], [3.84, 5.517, 22.607], [0.333, 3.59, 21.512], [2.079, 1.558, 23.789], [3.726, 5.956, 17.322], [2.068, 7.052, 22.41], [8.955, 5.938, 15.338], [3.756, 1.038, 21.792], [5.765, 10.141, 18.782], [3.687, 0.007, 17.489], [2.107, 2.553, 21.899], [5.59, 4.531, 23.104], [5.917, 7.119, 18.453], [0.319, 0.22, 23.634], [5.57, 7.051, 22.404], [3.83, 6.704, 24.347], [6.271, 1.945, 17.205], [0.325, 9.14, 24.935], [5.572, 1.726, 20.134], [9.132, 8.78, 17.278], [7.319, 9.143, 24.935], [7.931, 4.339, 14.708], [2.089, 4.528, 23.105], [0.33, 6.7, 24.353], [2.537, 2.22, 19.864], [7.345, 5.515, 22.606], [0.432, 1.04, 21.74], [7.32, 1.08, 21.856], [9.013, 1.58, 20.034], [5.579, 9.623, 23.074], [3.913, 0.496, 19.621], [2.024, 10.096, 19.573], [1.684, 6.408, 16.814], [5.588, 7.58, 20.378], [5.61, 2.62, 22.009], [2.076, 7.954, 24.215], [10.136, 3.071, 15.715], [3.957, 1.213, 12.776], [8.819, 9.597, 19.246], [9.083, 7.047, 22.408], [9.073, 9.618, 23.089], [8.845, 7.884, 20.584], [9.3, 7.124, 18.738], [0.502, 5.11, 10.844], [9.731, 8.807, 13.642], [5.049, 7.219, 16.751], [10.058, 5.292, 18.928], [5.166, 3.689, 12.567], [9.074, 4.17, 9.552], [1.922, 7.97, 13.21], [3.356, 4.996, 10.69], [10.174, 5.524, 16.918], [1.898, 4.892, 15.426], [4.393, 6.659, 12.618], [1.877, 10.028, 15.188], [3.482, 4.265, 19.217], [10.253, 6.288, 13.866], [5.346, 3.579, 16.834], [0.414, 8.046, 16.537], [1.452, 3.081, 15.198], [6.228, 5.541, 13.297], [2.584, 6.336, 12.286], [3.772, 2.817, 11.716], [0.024, 2.457, 10.898], [5.624, 4.276, 18.538]]}, "structure_after_r2SCAN": {"cell_angstrom": [10.5, 10.5, 30.0], "elements": "Si O Si O O O O Si Si Si O Si Si O O O O O Si O O O Si Si O O Si O O Si Si O Si O O O O O Si O O Si O O O O O Si Si O O O O Si Si O O O O O O Si Si O O O O Si O Si O O O Hf Hf O Hf Hf O Hf Hf O O O O O O O O O Hf Hf Hf O O O O O O O Hf Hf Hf Hf O O O O Hf O O O Hf O O Hf O O O O O Hf O O O O O Hf O O O O Hf O Hf Hf Hf Hf O O O O O Hf O O O Te Te O O O O O O O O Dy O Te O Te Dy Te Te O O", "tags": "11111001000011011001110101010110000100111000010100101100000111001011101122211121121121111122211112121112121211111212221211212212111211111211122111111111111111111111111", "positions_angstrom": [[6.495, 6.823, 9.714], [1.536, 5.105, 18.174], [0.092, 3.823, 9.993], [2.845, 7.816, 15.358], [7.2, 0.269, 9.796], [4.228, 0.771, 6.012], [3.615, 0.023, 8.366], [0.445, 6.619, 10.162], [8.544, 1.323, 6.128], [1.654, 8.799, 6.632], [7.317, 7.693, 6.109], [6.32, 3.353, 6.164], [9.537, 7.34, 12.799], [6.922, 3.004, 10.127], [10.498, 6.438, 8.553], [8.041, 6.818, 13.202], [9.883, 0.137, 9.746], [3.289, 8.769, 6.463], [4.272, 9.977, 6.981], [6.853, 8.235, 10.394], [0.3, 0.228, 12.178], [0.801, 3.126, 13.285], [1.027, 1.058, 5.843], [5.666, 3.022, 9.137], [3.034, 5.487, 8.029], [7.013, 5.614, 10.745], [7.544, 6.204, 6.752], [1.952, 7.202, 10.44], [8.376, 9.32, 7.992], [4.99, 0.266, 13.305], [7.882, 4.188, 10.609], [3.107, 3.1, 7.138], [0.102, 6.146, 6.973], [7.594, 2.522, 5.579], [7.888, 10.376, 5.712], [8.354, 3.882, 12.105], [9.104, 5.886, 6.444], [1.35, 9.315, 8.174], [0.376, 0.904, 10.746], [8.339, 9.789, 11.849], [4.882, 6.929, 9.472], [2.081, 4.222, 7.673], [1.308, 1.248, 7.449], [0.946, 4.78, 6.666], [2.177, 1.953, 5.065], [7.407, 9.735, 16.282], [8.712, 1.345, 7.772], [6.974, 9.723, 11.034], [7.343, 9.203, 6.712], [6.665, 4.953, 6.171], [8.918, 0.996, 13.767], [1.139, 9.95, 5.585], [5.804, 10.19, 12.016], [4.037, 5.562, 9.298], [8.544, 0.18, 8.896], [5.803, 9.532, 7.104], [6.145, 2.661, 7.642], [0.892, 7.412, 6.324], [7.179, 6.339, 8.33], [9.892, 7.374, 11.177], [1.256, 3.586, 8.911], [9.442, 10.223, 12.932], [2.012, 0.276, 8.56], [4.918, 3.121, 5.327], [4.076, 2.896, 16.989], [10.025, 1.533, 5.483], [1.836, 0.781, 10.073], [2.753, 8.976, 14.189], [4.491, 2.224, 9.952], [3.613, 2.255, 5.838], [5.199, 4.527, 8.919], [4.293, 9.491, 14.028], [2.062, 9.719, 22.638], [9.068, 8.048, 23.768], [0.329, 5.611, 22.16], [7.329, 6.522, 20.305], [9.078, 2.697, 21.525], [7.125, 0.626, 19.417], [9.078, 4.622, 22.665], [5.706, 0.133, 16.416], [1.796, 9.555, 16.866], [7.319, 6.803, 23.896], [0.067, 10.454, 17.29], [7.342, 3.7, 21.132], [5.566, 1.656, 23.342], [6.982, 9.164, 20.426], [0.104, 8.991, 20.359], [3.848, 6.31, 20.158], [5.807, 5.844, 15.244], [3.869, 9.036, 20.14], [3.809, 0.32, 23.175], [7.31, 0.32, 23.187], [5.566, 8.056, 23.762], [0.499, 6.314, 20.185], [3.857, 3.758, 21.06], [5.724, 0.971, 14.531], [2.04, 7.794, 18.06], [3.821, 9.242, 24.478], [8.076, 7.278, 16.092], [9.069, 1.652, 23.358], [-0.045, 0.29, 19.35], [9.284, 2.934, 13.708], [1.996, 8.139, 20.039], [3.829, 5.614, 22.158], [0.304, 3.713, 21.047], [2.068, 1.656, 23.34], [3.749, 5.97, 17.004], [2.057, 7.149, 21.961], [8.979, 5.934, 15.11], [3.679, 1.088, 21.35], [5.628, 10.116, 18.47], [3.633, -0.036, 17.087], [2.079, 2.648, 21.452], [5.579, 4.628, 22.655], [5.899, 7.182, 18.091], [0.308, 0.318, 23.185], [5.559, 7.148, 21.956], [3.818, 6.801, 23.899], [6.666, 1.729, 17.28], [0.314, 9.238, 24.487], [5.456, 1.827, 19.732], [9.067, 8.789, 16.921], [7.308, 9.241, 24.487], [8.05, 4.248, 14.632], [2.078, 4.626, 22.657], [0.319, 6.797, 23.905], [2.49, 2.291, 19.423], [7.334, 5.612, 22.158], [0.387, 1.156, 21.292], [7.308, 1.191, 21.39], [8.982, 1.741, 19.574], [5.568, 9.721, 22.626], [3.806, 0.53, 19.245], [1.91, 10.155, 19.081], [1.712, 6.422, 16.45], [5.468, 7.749, 19.973], [5.607, 2.733, 21.59], [2.065, 8.051, 23.767], [10.257, 2.985, 15.586], [3.837, 1.208, 12.638], [8.704, 9.744, 18.794], [9.072, 7.145, 21.96], [9.062, 9.715, 22.641], [8.674, 8.083, 20.207], [9.378, 7.236, 18.458], [0.522, 5.12, 10.838], [9.786, 8.784, 13.565], [5.101, 7.152, 16.39], [10.185, 5.401, 18.643], [5.094, 3.651, 12.469], [9.082, 4.201, 9.507], [2.304, 8.307, 12.784], [3.384, 5.04, 10.677], [10.235, 5.556, 16.647], [1.998, 4.806, 15.168], [4.571, 6.726, 12.441], [1.856, 10.118, 14.871], [3.601, 4.297, 18.792], [10.413, 6.3, 13.704], [5.868, 3.432, 16.739], [0.362, 8.058, 16.188], [1.554, 3.003, 15.031], [6.294, 5.436, 13.117], [2.739, 6.491, 12.183], [3.682, 2.826, 11.62], [-0.033, 2.462, 10.852], [5.866, 4.336, 18.347]]}, "notes_on_the_results": {"known_limit": "Where our DFT code holds a lanthanide's 4f shell in the core, it uses pslibrary's PAW files with an added f projector. That projector was set by agreement with VASP, so a repeat in VASP isn't wholly independent. "}, "run_times": ["melt and quench of 2 cells with the learned potential PET-MAD, 64 runs (167 atoms): 2,079 to 9,464 s each on 4 vCPUs (AMD EPYC, Intel Xeon).", "r²SCAN relaxation in our DFT code, 127 runs (167 atoms): 166 to 764 s each on 16 vCPUs (AMD EPYC, Intel Xeon).", "HSE06 single point in our DFT code, 4 runs (167 atoms): 463 to 773 s each on 16 vCPUs (AMD EPYC)."]}